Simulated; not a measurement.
{"formula": "Mg4AuSn3", "space_group": "P4/mmm", "property": "orbital make-up of the electronic states", "method": {"name": "r²SCAN, with Löwdin's projections of the states", "program": "our DFT code", "known_error": "In our tests on 61 crystals, our DFT code and VASP agreed within 0.05 eV on a centre and 1 point on a share nine times in ten, but another choice of orbitals often changes a share by 10 to 60% of itself, and typically moves a centre by 0.1 eV, or by 0.3 for an early metal's d and 0.7 for a metal's p."}, "notes": ["Our DFT code projects the states on free atoms' orbitals, made orthogonal by Löwdin's method, and our own script averages over energy, so counts and shares are approximate.", "A shell's centre is the mean energy of the middle 80% of its filled states, over all its element's atoms, and its marks are the means around their 10% and 90% points. Its count includes its share of the bonds, so a formally empty shell has one too.", "Energies are from the Fermi level, and states are counted down to −12 eV, or −17 for Sn 5s and Sn 5p. A shell may have gaps between its marks, so its centre is a mean and needn't be a level. Weight in a distant band can pull a mark far out, and the centre too.", "Densities of states are of both spins, and are converged to about 5%, except beside narrow peaks and in dips. Those at the Fermi level are averaged over about 0.1 eV, so beside a steep edge they take in its tail.", "These states are calculated without spin–orbit coupling, which would split Au 5d and Sn 5p.", "The remaining notes are on the crystal's structure and ground state.", "r²SCAN puts grey tin, the reference for Sn, about 0.1 eV per atom too far below white tin, the metal (against the real difference in Mehl et al., arXiv:2010.07168). So a metal's formation energy can be about 0.1 eV too high for each Sn atom, as our fit to measured intermetallics also finds, with a wide scatter. That changes its energy above the hull only where elemental Sn is a competing phase."], "caution": "Some of these results are doubtful; see the notes after them.", "structure": {"cell": {"a": 3.259, "c": 16.568}, "sites": [["Mg", "2g", 0, 0, 0.098], ["Mg", "2g", 0, 0, 0.3681], ["Au", "1c", 0.5, 0.5, 0], ["Sn", "1d", 0.5, 0.5, 0.5], ["Sn", "2h", 0.5, 0.5, 0.236]], "relaxed_in": "r²SCAN", "starting_structure": "a calculated one from the Alexandria database"}, "values": {"filled_shells": {"Au 5d": {"electrons_per_atom": 9.8, "centre_eV": -5.06, "lower_mark_eV": -5.9, "upper_mark_eV": -4.0}, "Sn 5s": {"electrons_per_atom": 1.7, "centre_eV": -7.19, "lower_mark_eV": -9.9, "upper_mark_eV": -2.1}, "Sn 5p": {"electrons_per_atom": 3.3, "centre_eV": -3.1, "lower_mark_eV": -7.0, "upper_mark_eV": -0.7}}, "states_at_the_fermi_level_per_eV_per_atom": 0.35, "mean_states_per_eV_per_atom_in_ranges_from_the_fermi_level": {"−1.5 to 0 eV": 0.36, "−0.3 to 0 eV": 0.37, "0 to 0.3 eV": 0.35, "0 to 1.5 eV": 0.37}, "shares_at_the_fermi_level_percent": {"Sn 5p": 46, "Sn 5s": 8, "Au 5d": 2, "the rest": 44}, "states_at_the_fermi_level_per_eV_per_atom_of_its_element": {"Au 5d": 0.048, "Sn 5s": 0.072, "Sn 5p": 0.43}}, "ground_state": {"method": "r²SCAN", "program": "our DFT code", "energy_above_hull_meV_per_atom": 116, "magnetic_order": "none"}, "notes_on_the_results": {"notes": ["Within 1.5 eV of the Fermi level the density of states, per eV and atom and averaged over about 0.1 eV, is highest (0.40) at +1.35 eV. Within 1.5 eV of the Fermi level it is lowest (0.32) at the lower end of that range.", "The rest of the states lies in shells that aren't named, such as most elements' outer s, or in no orbital, as between the atoms. At the Fermi level it is so large that the named shells are a poor description. Most metals' empty p shells aren't projected on, so their neighbours' counts and shares take in part of that weight."]}, "run_times": {"this_property": ["Our DFT code, r²SCAN single point with density of states (8 atoms, 363 k-points, 1,600-point k-mesh for the density of states): 7 s on 16 vCPUs (AMD EPYC)."]}}